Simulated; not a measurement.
{"formula": "W2SeS3", "space_group": "Pm", "property": "phonon spectrum", "method": {"name": "harmonic phonons by finite displacements in r²SCAN+rVV10", "program": "The DFT code for the forces and phonopy 4.13 for the interpolation, with our own scripts for the force constants and sums", "known_error": "In our tests of r²SCAN on insulators without moments, the highest optical frequency at Γ, without any longitudinal shift, was typically 1.3% from the measured one (91 crystals) and the entropy at 298 K 1.2% (62), with nine in ten within about 6 and 4%, but one soft polar mode was 30% too low."}, "notes": ["The force constants are from frozen waves at 10 distinct wavevectors, on a superlattice that is at least 11 Å across.", "The LO–TO splitting is from Born charges and ε∞ found by perturbation theory with r²SCAN.", "The sums over the modes are given whether or not the crystal survives to each temperature, and leave out anharmonicity and thermal expansion.", "An instability between the calculated wavevectors could be missed, as could a weak one to a uniform strain.", "The Debye temperature is that of a Debye spectrum with the same mean frequency, and can lie far from the usual one, which rests on the sound waves.", "The dispersion's lines are in the reciprocal axes of the conventional cell, and run from Γ up to the wave that doubles the primitive cell. A point with * is interpolated, which is least sure for the lowest branches, and can make a real mode imaginary. At ζ = 0 the longitudinal modes have their shift for that direction.", "Wavevectors q are in the reciprocal axes of the conventional cell.", "The values leave out spin–orbit coupling.", "The remaining notes are on the crystal's structure and ground state.", "The gap in r²SCAN+rVV10 is typically 20 to 30% too narrow, by our tests.", "With spin–orbit coupling a gap in r²SCAN+rVV10 is usually too narrow, so it needn't be nearer the real one than the gap without."], "caution": "Some of these results are doubtful; see the notes after them.", "values": {"has_imaginary_modes": false, "highest_frequency_cm-1": 430, "optical_frequencies_at_gamma_cm-1": [124, 142, 164, 212, 220, 264, 309, 324, 335, 350, 363, 367, 376, 413, 429], "frequencies_at_zone_boundary_cm-1": {"q = (0, 0, 1/2)": [23, 23, 40, 121, 138, 165, 212, 218, 263, 309, 323, 334, 351, 364, 367, 375, 413, 430], "q = (1/2, 0, 0)": [73, 75, 88, 95, 133, 138, 215, 231, 270, 311, 336, 340, 348, 352, 360, 392, 399, 412], "q = (1/2, 0, 1/2)": [77, 83, 89, 96, 134, 138, 214, 230, 269, 311, 336, 341, 348, 351, 358, 390, 400, 414], "q = (1/2, 1/2, 1/2)": [117, 125, 136, 140, 161, 170, 224, 242, 250, 328, 335, 342, 356, 363, 368, 371, 381, 407], "q = (1/2, 1/2, 0)": [120, 127, 141, 142, 159, 169, 224, 242, 249, 328, 336, 345, 355, 364, 368, 373, 381, 404], "q = (0, 1/2, 1/2)": [125, 133, 136, 143, 152, 164, 234, 244, 249, 336, 348, 349, 357, 359, 361, 363, 374, 399], "q = (0, 1/2, 0)": [131, 134, 138, 145, 150, 164, 234, 243, 245, 337, 344, 348, 356, 358, 361, 363, 375, 401]}, "dispersion_cm-1": {"(ζ, 0, 0)": {"ζ = 0": [0, 0, 0, 124, 142, 164, 212, 220, 264, 309, 324, 335, 350, 363, 368, 376, 413, 429], "ζ = 1/8*": [15, 26, 42, 122, 136, 163, 213, 222, 265, 309, 325, 335, 350, 363, 367, 376, 413, 426], "ζ = 1/4*": [32, 51, 80, 116, 120, 159, 214, 226, 268, 310, 329, 335, 349, 362, 364, 378, 411, 420], "ζ = 3/8*": [52, 73, 97, 107, 113, 151, 214, 230, 270, 311, 335, 336, 349, 356, 361, 385, 407, 414], "ζ = 1/2": [73, 75, 88, 95, 133, 138, 215, 231, 270, 311, 336, 340, 348, 352, 360, 392, 399, 412]}, "(0, ζ, 0)": {"ζ = 0": [0, 0, 0, 124, 142, 164, 212, 220, 264, 309, 324, 335, 350, 363, 368, 376, 413, 429], "ζ = 1/8*": [24, 44, 69, 133, 142, 161, 221, 221, 260, 318, 325, 339, 351, 361, 366, 373, 409, 422], "ζ = 1/4*": [64, 86, 121, 136, 144, 169, 225, 234, 253, 328, 335, 349, 350, 359, 362, 365, 395, 410], "ζ = 3/8*": [105, 121, 134, 145, 149, 171, 231, 241, 247, 333, 344, 353, 354, 358, 360, 361, 379, 404], "ζ = 1/2": [131, 134, 138, 145, 150, 164, 234, 243, 245, 337, 344, 348, 356, 358, 361, 363, 375, 401]}, "(0, 0, ζ)": {"ζ = 0": [0, 0, 0, 124, 142, 164, 212, 220, 264, 309, 324, 335, 350, 363, 368, 376, 413, 429], "ζ = 1/8*": [9, 9, 15, 124, 141, 164, 212, 220, 264, 309, 324, 335, 350, 363, 367, 376, 413, 429], "ζ = 1/4*": [16, 16, 28, 123, 140, 164, 212, 219, 263, 309, 324, 335, 350, 363, 367, 375, 413, 430], "ζ = 3/8*": [21, 21, 36, 122, 139, 165, 212, 218, 263, 309, 323, 334, 351, 364, 367, 375, 413, 430], "ζ = 1/2": [23, 23, 40, 121, 138, 165, 212, 218, 263, 309, 323, 334, 351, 364, 367, 375, 413, 430]}}, "density_of_states": {"bin_width_cm-1": 25, "percent_of_modes": [0, 2, 2, 4, 7, 11, 7, 0, 4, 8, 5, 0, 3, 14, 21, 5, 7, 0]}, "mean_frequency_cm-1": 260, "mean_frequency_by_element_cm-1": {"W": 174, "Se": 205, "S": 337}, "debye_temperature_of_the_mean_frequency_K": 500, "widest_gap_cm-1": 39, "branch_groups": [{"branches": 6, "range_cm-1": [0, 173], "kinetic_energy_percent": {"W": 72, "Se": 15, "S": 13}}, {"branches": 3, "range_cm-1": [212, 270], "kinetic_energy_percent": {"Se": 69, "W": 23}}, {"branches": 9, "range_cm-1": [309, 430], "kinetic_energy_percent": {"S": 89, "W": 11}}], "zero_point_energy_meV_per_atom": 48.4, "vibrational_free_energy_meV_per_atom": {"50 K": 48, "100 K": 46, "200 K": 34, "298 K": 13, "600 K": -90, "1000 K": -286}, "vibrational_entropy_J_per_K_mol_atoms": {"50 K": 1.8, "100 K": 6.4, "200 K": 16.3, "298 K": 24.3, "600 K": 40.4, "1000 K": 52.9}, "isochoric_heat_capacity_J_per_K_mol_atoms": {"50 K": 3.7, "100 K": 10.1, "200 K": 18.4, "298 K": 21.5, "600 K": 24.0, "1000 K": 24.6}, "isochoric_specific_heat_at_298_K_J_per_g_K": 0.238, "mean_on_site_force_constant_N_per_m": {"W": 427, "Se": 214, "S": 225}, "rms_displacement_along_one_axis_at_298_K_Å": {"W": 0.064, "Se": 0.073, "S": 0.074}, "rms_displacement_along_one_axis_at_0_K_Å": {"W": 0.027, "Se": 0.036, "S": 0.043}, "rms_displacement_by_axis_at_298_K_Å": {"W": {"a": 0.056, "b": 0.056, "c": 0.072}, "Se": {"a": 0.069, "b": 0.068, "c": 0.077}, "S": {"a": 0.07, "b": 0.07, "c": 0.079}}}, "structure": {"cell": {"a": 5.544, "b": 3.204, "c": 7.343, "beta": 120.31}, "sites": [["W", "1a", 0, 0, 0], ["W", "1b", 0.4943, 0.5, 0.9994], ["Se", "1a", 0.8442, 0, 0.2696], ["S", "1a", 0.5032, 0, 0.758], ["S", "1b", -0.0016, 0.5, 0.7539], ["S", "1b", 0.3274, 0.5, 0.2443]], "relaxed_in": "r²SCAN+rVV10", "starting_structure": "a calculated one from the Open Quantum Materials Database"}, "ground_state": {"method": "r²SCAN+rVV10", "program": "dft", "energy_above_hull_meV_per_atom": 3, "magnetic_order": "none"}, "notes_on_the_results": {"notes": ["The optical frequencies at Γ are without the shift of the longitudinal modes, which takes none above the highest.", "The zone's boundary is listed only where a wave doubles the cell. The softest mode there has 68% of its kinetic energy on W, 17% on S and 14% on Se, and moves the atoms mostly along b.", "The displacements are rough, since they rest on long waves that slide layers, chains or molecules past one another.", "The remaining notes are on the crystal's structure and ground state.", "The crystal's relaxation moved far from the starting structure."]}, "run_times": {"this_property": ["r²SCAN+rVV10 single point, 25 runs (6 atoms, 256 k-points): 18 to 30 s each on 4 vCPUs (AMD EPYC), summing to 10 min.", "r²SCAN+rVV10 single point, 108 runs: from 9 s (12 atoms, 128 k-points) to 74 s (24 atoms, 64 k-points) on 16 vCPUs, summing to 42 min.", "r²SCAN DFPT permittivity and Born charges with their ground state (6 atoms, 140 k-points, further k-points of its own for the field's response): 21 s on 16 vCPUs (AMD EPYC).", "phonopy, phonon spectrum and thermal properties from given force constants (6 atoms): 2 s on 4 vCPUs (Intel Xeon).", "phonopy, phonon density of states from given force constants (6 atoms): 2 s on 4 vCPUs (Intel Xeon).", "phonopy, phonon dispersion from given force constants (6 atoms): 1 s on 4 vCPUs (Intel Xeon).", "Together these used 12 vCPU-hours."]}}